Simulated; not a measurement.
{"formula": "SrCa3Hf4O12", "space_group": "Pm", "property": "point defect", "of": {"defect": "Sr vacancy"}, "method": {"name": "HSE06 supercell at one k-point, with the atoms held where r²SCAN left them after a search in PBEsol, and corrected for its size", "program": "VASP 6.6.1, with our DFT code for the band gap and the permittivities, and pydefect 0.10.1 for the correction", "known_error": "This sort of defect wasn't checked systematically, but donors' levels deeper than 0.1 eV were 0.3 eV from measured ones on average, and anion vacancies' 0.5 eV; it binds localised holes less deeply than our study in r²SCAN, by up to 2 eV in the widest gaps."}, "notes": ["Charges from +4 to −2 were calculated, in a supercell of 80 atoms whose images lie 11.2 Å apart. There, at one mean-value k-point, away from Γ, VASP relaxed 53 defect structures with PBEsol, and then, with r²SCAN, the best at each charge that the defect held. A relaxation stops, often at its first step in the second functional, once it is predicted to gain under 4 meV more in the first or 8 meV in the second, and that gain is counted. One that runs out of steps may have up to 50 meV left. The size correction (after Kumagai and Oba) uses a static permittivity of 24 to 37 by axis.", "At a charge of 0 or above, the vacancy's holes can bond the anions around it in many ways. So further starting structures brought those anions together, or moved one towards the empty site. The most promising new structures, if any, were also relaxed in r²SCAN, and count where it finds them clearly lower. A still lower one isn't ruled out.", "Only the nearest neighbours are listed, so longer bonds may be left out.", "The remaining notes are on the crystal's structure and ground state.", "The gap in r²SCAN is typically 20 to 30% too narrow, by our tests."], "caution": "Some of these results are doubtful; see the notes after them.", "values": {"host_band_gap_eV": 6.07, "stable_charges": [3, 2, -2], "further_charges_may_be_stable": true, "transition_levels": [{"charges": "+3/+2", "above_valence_band_eV": 0.48, "below_conduction_band_eV": 5.59}, {"charges": "+2/-2", "above_valence_band_eV": 1.16, "below_conduction_band_eV": 4.91}]}, "structure": {"cell": {"a": 5.61, "b": 8.022, "c": 5.752, "beta": 89.91}, "sites": [["Sr", "1a", -0.0015, 0, -0.0039], ["Ca", "1a", 0.4754, 0, 0.5063], ["Ca", "1b", 0.4986, 0.5, 0.415], ["Ca", "1b", 0.9782, 0.5, 0.9064], ["Hf", "2c", 0.4884, 0.2531, 0.9591], ["Hf", "2c", 0.9896, 0.2522, 0.4565], ["O", "1a", 0.5664, 0, 0.9201], ["O", "1a", 0.8894, 0, 0.4405], ["O", "1b", 0.0891, 0.5, 0.4894], ["O", "1b", 0.3858, 0.5, 1.0015], ["O", "2c", 0.1965, 0.2093, 0.7491], ["O", "2c", 0.2914, 0.1982, 0.2582], ["O", "2c", 0.6947, 0.3063, 0.6648], ["O", "2c", 0.7904, 0.3024, 0.1591]], "relaxed_in": "r²SCAN", "starting_structure": "a calculated one from the Materials Project"}, "ground_state": {"method": "r²SCAN", "program": "our DFT code", "energy_above_hull_meV_per_atom": 8, "magnetic_order": "none"}, "notes_on_the_results": {"notes": ["VASP then ran HSE06 on seven of the defect's structures and on the perfect cell, with the atoms held. Those are the states that were stable in r²SCAN or might become so, and the hybrid hasn't tested any other charge. The valence-band top is the perfect cell's highest level, moved by r²SCAN's step from its k-point to the true top, and the gap of 6.1 eV is HSE06's by our DFT code. These values leave out spin–orbit coupling, which narrows the ground state's gap by 0.08 eV.", "As the Fermi level rises through the gap, the defect's charge goes from +3 to +2, then −2. (+3/+2) lies 0.48 eV above the valence-band top and 5.59 eV below the conduction-band bottom. (+2/−2) lies 1.16 eV above the valence-band top and 4.91 eV below the conduction-band bottom. It takes more than one electron at once (negative U), and there the charge +1 lies 0.06 eV higher, 0 lies 0.30 eV higher and −1 lies 0.09 eV higher.", "Counting from the valence-band top, the study from r²SCAN's energies, in the same gap, has (+3/+2) at 0.63 eV; (+2/−1) unsettled at 0.95 eV; (−1/−2) at 1.36 eV. That study's energy at a charge of −1 isn't plain r²SCAN's, whose self-interaction tends to spread a carrier. The trapped hole's energy is taken from its orbital, as calculated in the same structure without that carrier.", "At a charge of −2, its 8 nearest O (at first 2.46 to 2.85 Å away) move about 0.15 Å outwards. At a charge of +2, one O atom nearby moves 3.0 Å, into the empty site, and then has 2 O at 1.48 Å. At a charge of +3, with one unpaired electron and 87% of the atoms' spin on three O, one O atom nearby moves 3.0 Å, into the empty site, and then has 2 O at 1.37 Å.", "At a charge of +3, HSE06 leaves a force of 1.5 eV/Å, net of any in the perfect cell, on an atom, so that state might gain up to some tenths of an eV by relaxing. With self-interaction taken out, the study in r²SCAN traps a hole 1.36 eV from the valence-band top, at a charge of −1. Methods can differ by half an eV or more on such a carrier, even on one structure.", "The study in r²SCAN has these doubts, which the hybrid hasn't tested. With the Fermi level at the valence-band top, Ca on Sr's site and a distant vacancy of Ca together cost 1.0 eV less, so there this vacancy may turn into such a pair.", "In the study in r²SCAN, the last hole at a charge of +3 is bound hardly more deeply, if at all, than one that traps itself in the perfect crystal, which gains 0.72 eV with its self-interaction avoided. So it may belong or pass to the host, and that charge may not be stable. HSE06 often makes so wide a gap too narrow, by a few tenths of an eV or, in the widest, by over 2 eV, so levels may lie further from one edge or both than is given, and one just inside the true gap may be missed."]}, "run_times": {"this_property": ["Our DFT code, r²SCAN single point (20 atoms, 36 k-points): 23 s on 4 vCPUs (Intel Xeon).", "Our DFT code, HSE06 single point with band energies (20 atoms, 24 k-points, bands at 1 k-point): 90 s on 16 vCPUs (Intel Xeon).", "Our DFT code, r²SCAN single point with band energies (20 atoms, 84 k-points, bands at 4 k-points): 39 s on 4 vCPUs (Intel Xeon).", "Our DFT code, r²SCAN DFPT Γ-point phonons, permittivity and Born charges with their ground state (20 atoms, 36 k-points, further k-points of its own for the field's response): 93 s on 16 vCPUs (AMD EPYC).", "pydefect, finite-size charge corrections, 61 runs: 2 to 3 s each on 4 vCPUs, summing to 2.1 min.", "Its runs, timed or not, include those on the perfect crystal, and the semilocal search for the defect's structures."]}}